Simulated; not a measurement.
{"formula": "Ca3In3Ga8", "space_group": "Immm", "property": "electric field gradients and quadrupole couplings", "method": {"name": "r²SCAN", "program": "dft", "known_error": "In our tests on 74 crystals, 83 quadrupole couplings of various elements lay typically 10% from the measured ones, and within 25% four times in five, though small ones can be far off."}, "notes": ["The gradients are for atoms at rest. Vzz is the tensor's principal value of largest size. A coupling is the size of eQVzz/h, for the isotope's tabulated quadrupole moment Q (Stone, IAEA, INDC(NDS)-0833, 2021). A site's number counts its element's sites in the structure's order.", "Spin–orbit coupling is left out, which can move the gradients at and beside In. In our tests it moved some heavy elements' by next to nothing, and Bi's in Bi₂Se₃ by over half."], "caution": "Some of these results are doubtful; see the notes after them.", "values": {"sites": {"Ca1": {"Vzz_1e21_V_per_m2": 0.46, "asymmetry": 0.47, "isotope": "43Ca", "quadrupole_coupling_size_MHz": 0.45, "highest_NQR_line_MHz": 0.094}, "Ca2": {"Vzz_1e21_V_per_m2": -0.72, "asymmetry": 0.55, "isotope": "43Ca", "quadrupole_coupling_size_MHz": 0.707, "highest_NQR_line_MHz": 0.147}, "In1": {"Vzz_1e21_V_per_m2": 4.66, "asymmetry": 0.06, "isotope": "115In", "quadrupole_coupling_size_MHz": 87.0, "highest_NQR_line_MHz": 14.5}, "In2": {"Vzz_1e21_V_per_m2": -8.7, "asymmetry": 0.54, "isotope": "115In", "quadrupole_coupling_size_MHz": 162, "highest_NQR_line_MHz": 26.4}, "Ga1": {"Vzz_1e21_V_per_m2": 5.28, "asymmetry": 0.74, "Vzz_axis": "at 81° to its shortest bond (to Ga)", "isotope": "69Ga", "quadrupole_coupling_size_MHz": 21.8, "highest_NQR_line_MHz": 11.9}, "Ga2": {"Vzz_1e21_V_per_m2": 1.84, "asymmetry": 0.01, "Vzz_axis": "at 67° to its shortest bond (to Ga)", "isotope": "69Ga", "quadrupole_coupling_size_MHz": 7.62, "highest_NQR_line_MHz": 3.81}}}, "structure": {"cell": {"a": 4.323, "b": 10.157, "c": 13.78}, "sites": [["Ca", "2a", 0, 0, 0], ["Ca", "4i", 0, 0, 0.3112], ["In", "2d", 0.5, 0, 0.5], ["In", "4h", 0, 0.2198, 0.5], ["Ga", "8l", 0, 0.2683, 0.1589], ["Ga", "8l", 0, 0.3765, 0.3346]], "relaxed_in": "r²SCAN", "starting_structure": "a calculated one from the Alexandria database"}, "ground_state": {"method": "r²SCAN", "program": "dft", "energy_above_hull_meV_per_atom": 42, "magnetic_order": "none"}, "notes_on_the_results": {"notes": ["At Ga2, a coarser mesh of k-points changes the gradient by 6%.", "By Löwdin's projections, Ga1's p orbital along the axis of Vzz holds 0.61 electrons, and the two across it 0.73 each on average; Ga2's p orbital along the axis of Vzz holds 0.75 electrons, and the two across it 0.77 each on average. These counts move charge from anions to cations, so they compare only between sites with like neighbours, and to about 0.03 electron. In our tests an imbalance of under 0.2 electron followed the gradient poorly.", "At Ca1, Ca2, In1 and In2, a coarser mesh of k-points may change the gradient by up to a quarter, or by 0.04 × 10²¹ V/m² where it is small."]}, "run_times": {"this_property": ["r²SCAN single point with electric field gradients, 2 runs (14 atoms): 10 s (288 k-points) and 11 s (675 k-points) on 16 vCPUs (AMD EPYC).", "r²SCAN single point (14 atoms, 288 k-points): 18 s on 16 vCPUs (AMD EPYC).", "Together these used 10 vCPU-minutes."]}}